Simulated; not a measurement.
{"formula": "BaCaCdSb2", "space_group": "Cmc2_1", "property": "effective masses", "method": {"name": "r²SCAN+rVV10 without spin–orbit coupling or phonons, as the bare bands' conductivity masses, averaged over each edge's carriers at 300 K", "program": "The DFT code and BoltzTraP2 26.3.1", "known_error": "In our tests against HSE06 with spin–orbit coupling, r²SCAN's mean masses were 8% off for the electrons of 12 semiconductors and 13% off for the holes of nine, which were mostly too light."}, "notes": ["A carrier's mass is the harmonic mean over directions.", "The distance to the next band is the least at one k-point, among the states within 0.1 eV of the edge.", "Spin–orbit coupling on its heavy atoms can change the masses markedly.", "Coordinates of k are in the reciprocal axes of the conventional cell.", "The remaining notes are on the crystal's structure and ground state.", "Without spin–orbit coupling, a narrow gap in r²SCAN+rVV10 of a compound of Sb, Te, Hg or Tl can be too wide as well as too narrow.", "With spin–orbit coupling a gap in r²SCAN+rVV10 is usually too narrow, so it needn't be nearer the real one than the gap without."], "structure": {"cell": {"a": 4.733, "b": 18.704, "c": 7.415}, "sites": [["Ba", "4a", 0, 0.1978, 0], ["Ca", "4a", 0, 0.0206, 0.3007], ["Cd", "4a", 0, 0.406, 0.132], ["Sb", "4a", 0, 0.1663, 0.5169], ["Sb", "4a", 0, 0.4413, 0.5195]], "relaxed_in": "r²SCAN+rVV10", "starting_structure": "a calculated one from the Open Quantum Materials Database"}, "values": {"electron_mass_mₑ": 0.31, "electron_masses_by_direction_mₑ": {"along a": 0.13, "along c": 0.78, "along b": 1.0}, "electron_density_of_states_mass_mₑ": 0.46, "effective_density_of_conduction_states_at_300_K_per_cm3": 7.9e+18, "conduction_bottom_at": "zone-boundary point k = (0, 1, 0)", "distance_to_the_next_conduction_band_eV": 0.98, "hole_mass_mₑ": 0.32, "hole_masses_by_direction_mₑ": {"along c": 0.16, "along a": 0.63, "along b": 0.67}, "hole_density_of_states_mass_mₑ": 0.39, "effective_density_of_valence_states_at_300_K_per_cm3": 6.1e+18, "valence_top_at": "Γ", "distance_to_the_next_valence_band_eV": 0.02}, "ground_state": {"method": "r²SCAN+rVV10", "program": "dft", "energy_above_hull_meV_per_atom": 0, "magnetic_order": "none"}, "run_times": {"this_property": ["r²SCAN+rVV10 single point with band energies, 6 runs (10 atoms, 80 k-points): from 14 s (bands at 40 k-points) to 31 s (bands at 320 k-points) on 16 vCPUs (AMD EPYC), summing to 2.5 min.", "BoltzTraP2, band interpolation and Boltzmann transport (10 atoms, 5 bands, 556 irreducible k-points): 12 s on 4 vCPUs (AMD EPYC).", "Together these used 40 vCPU-minutes."]}}